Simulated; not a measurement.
{"formula": "CaTi2O4", "space_group": "Pnma", "property": "Bader charges", "method": {"name": "r²SCAN+U (U = 1.4 eV on Ti), with Bader's analysis of the density", "program": "our DFT code", "known_error": "In our tests on over 100 crystals, our DFT code's and VASP's mean charges of an element differed by 0.01 e in the median, and by about 0.3 e at most, in perchlorates, where our DFT code's match a calculation with all the electrons."}, "notes": ["A Bader charge is not an oxidation state: in a salt it's usually smaller, and in an alloy it also counts how the atoms share the space.", "Our own script averages the atoms' charges, and gives any maximum of the density on a bond between two like atoms of a non-metal or metalloid to those atoms.", "The remaining notes are on the crystal's structure and ground state.", "r²SCAN+U can choose the wrong magnetic order, or give one to a crystal that really has none.", "A U can give moments to a compound with one d electron that really has none, as it does the metal SrVO₃, and VO₂, whose ions really pair."], "values": {"mean_charges_e": {"Ca": 1.55, "Ti": 2.03, "O": -1.4}, "mean_basin_volumes_Å3": {"Ca": 10.9, "Ti": 8.2, "O": 12.6}}, "structure": {"cell": {"a": 9.303, "b": 3.085, "c": 10.815}, "sites": [["Ca", "4c", 0.2444, 0.25, 0.1518], ["Ti", "4c", 0.0684, 0.25, 0.3883], ["Ti", "4c", 0.0812, 0.25, 0.8942], ["O", "4c", 0.0855, 0.25, 0.5693], ["O", "4c", 0.2854, 0.25, 0.8329], ["O", "4c", 0.385, 0.25, 0.5279], ["O", "4c", 0.4807, 0.25, 0.278]], "relaxed_in": "r²SCAN+U (U = 1.4 eV on Ti)", "starting_structure": "a calculated one from the Alexandria database"}, "ground_state": {"method": "r²SCAN+U", "program": "our DFT code", "energy_above_hull_meV_per_atom": 15, "magnetic_order": "antiferromagnetic"}, "notes_on_the_results": {"notes": ["The remaining notes are on the crystal's structure and ground state.", "The crystal lies 15 meV per atom above another structure of this formula, a measured one (COD 1008153) in space group Cmcm."]}, "run_times": {"this_property": ["Our DFT code, r²SCAN+U single point with Bader charges (56 atoms, 60 k-points, spin-polarised): 2.0 min on 16 vCPUs (AMD EPYC)."]}}